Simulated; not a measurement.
{"material": "monolayer SnSe₂ on RuAl(110)", "family": "contacts to monolayer semiconductors", "design": {"channel": "SnSe2", "contact": "RuAl", "face": null}, "system": "monolayer SnSe₂ on RuAl(110)", "channel": "SnSe₂", "contact": "RuAl", "contact_structure": "B2", "contact_face": "(110)", "method": "One unstrained sheet on a slab of the contact, relaxed in r²SCAN+rVV10 by our DFT code, with 0.1 eV of Gaussian smearing, from a structure that the learned potential PET-MAD had chosen and relaxed. The free sheet's HSE06 band edges, with spin–orbit shifts from r²SCAN in VASP, are placed by the electrostatic potential at the sheet's innermost atoms. The values are the cells' weighted mean.", "check_against_measurements": {"summary": "Against published spectra of 18 monolayers on clean conductors (such as those of Bruix et al.), hole barriers were 0.20 eV off (root mean square, and 0.64 at worst), and the change from one channel to another 0.13 eV off, while three monolayer transistors' electron barriers (Xing et al. and Liu et al.) were 0.16 to 0.63 eV under the calculated ones. The change from one contact to another is much less sure: in those spectra it was 0.23 eV off, no better than predicting no change (0.20), and in devices, mostly of thicker flakes that were calculated as one sheet, it was 0.34 eV off against 0.42, a gain that rests on one laboratory's series, with only 5 of 14 large calculated changes measured at half their size or more. One more measured contact gave no result, as its relaxation didn't settle. A later comparison, with one spectrum each of MoSSe, WSSe, PtTe₂, phosphorene, arsenene and PbI₂ (such as that of Sakano et al.), was worse: their hole barriers were 0.38 eV off (0.73 for phosphorene), and a change of channel 0.41 eV, against 0.73 for predicting none. Beyond those, only the dichalcogenides of Mo and W, PtSe₂, InSe and GaSe were compared. The other properties, the metallic compounds and most of the other contacts weren't.", "properties": {"electron barrier": {"bar": "missed, with an error of 0.23 eV in a change of contact in spectra, against 0.20 for predicting no change, though it met the bar in devices and, over all the spectra, for a change of channel", "least_change_taken_as_resolved": "0.45 eV"}, "hole barrier": {"bar": "missed, with an error of 0.23 eV in a change of contact in spectra, against 0.20 for predicting no change, though it met the bar in devices and, over all the spectra, for a change of channel", "least_change_taken_as_resolved": "0.45 eV"}}, "failed": {"a barrier's change between two contacts, against spectra": "an error in a change of 0.23 eV, against a bar of 0.40 and 0.20 for predicting no change, though it beat that against devices"}}, "limits": "This is an ideal, clean and static contact to an undoped sheet, unlike a metal that is evaporated straight onto one. The free sheet's edges are moved rigidly, which leaves out the contact's screening of the gap and the mixing of their states. Barriers read from transistors can be far lower. Only pure Fe, Co and Ni have spin, and no charge density wave is looked for, though a contact's free top layer can relax into one. The sheet can shift one thin slab's work function by up to about 0.3 eV.", "caution": "Some of these results are doubtful; see the notes after them.", "definitions": "The electron barrier is the sheet's conduction edge less the Fermi level, and the hole barrier the Fermi level less its valence edge. The spacing is between the two facing planes of atoms. The work of separation parts the two without letting either relax.", "free_sheet": {"structure": "1T", "lattice_A": [3.816, 3.816], "ionisation_energy_eV": 6.482, "electron_affinity_eV": 5.047}, "values": {"electron_barrier_eV": 0.358, "hole_barrier_eV": 1.077, "work_function_of_slab_underside_eV": 4.836, "vacuum_level_change_on_adding_sheet_eV": 0.612, "rigid_work_of_separation_J_per_m2": 4.312, "spacing_between_outer_planes_A": 1.968}, "cells": [{"contact_thickness": "5 planes", "contact_strains": [0.0311, -0.0236], "area_A2": 100.9, "weight": 0.5, "values": {"electron_barrier_eV": 0.352, "hole_barrier_eV": 1.083, "work_function_of_slab_underside_eV": 4.836, "vacuum_level_change_on_adding_sheet_eV": 0.606, "rigid_work_of_separation_J_per_m2": 4.313, "spacing_between_outer_planes_A": 1.968}, "largest_force_eV_per_A": 0.028, "structure_from_learned_potential": {"cell_A": [[-1.908, 9.915, 0.0], [-9.54, -3.305, 0.0], [0.0, 0.0, 28.875]], "symbols": ["Sn", "Se", "Se", "Sn", "Se", "Se", "Sn", "Se", "Se", "Sn", "Se", "Se", "Sn", "Se", "Se", "Sn", "Se", "Se", "Sn", "Se", "Se", "Sn", "Se", "Se", "Ru", "Ru", "Ru", "Ru", "Ru", "Ru", "Ru", "Ru", "Al", "Al", "Al", "Al", "Al", "Al", "Al", "Al", "Ru", "Ru", "Ru", "Ru", "Ru", "Ru", "Ru", "Ru", "Al", "Al", "Al", "Al", "Al", "Al", "Al", "Al", "Ru", "Ru", "Ru", "Ru", "Ru", "Ru", "Ru", "Ru", "Al", "Al", "Al", "Al", "Al", "Al", "Al", "Al", "Ru", "Ru", "Ru", "Ru", "Ru", "Ru", "Ru", "Ru", "Al", "Al", "Al", "Al", "Al", "Al", "Al", "Al", "Ru", "Ru", "Ru", "Ru", "Ru", "Ru", "Ru", "Ru", "Al", "Al", "Al", "Al", "Al", "Al", "Al", "Al"], "positions_A": [[-12.56, 4.665, 19.978], [-12.304, 6.864, 21.507], [-10.94, 5.122, 17.317], [-14.198, 7.947, 19.886], [-14.074, 10.288, 21.184], [-11.967, 8.379, 17.317], [-8.405, 4.882, 19.87], [-8.52, 6.859, 21.875], [-6.42, 6.371, 17.309], [-10.266, 7.676, 19.948], [-10.351, 10.116, 21.084], [-8.769, 8.964, 17.226], [-12.169, 11.308, 19.5], [-12.29, 13.437, 21.101], [-10.209, 12.54, 17.785], [-4.738, 4.81, 19.965], [-4.669, 6.805, 21.802], [-2.736, 5.514, 17.427], [-6.622, 7.978, 20.366], [-6.53, 10.339, 21.62], [-5.462, 9.565, 17.319], [-8.338, 11.277, 19.741], [-8.535, 13.407, 21.373], [-6.367, 12.745, 17.336], [-4.831, -1.644, 15.652], [-8.794, -0.45, 15.495], [-0.004, 0.033, 15.551], [-4.074, 1.24, 15.538], [-8.14, 2.478, 15.501], [-3.347, 4.151, 15.57], [-7.386, 5.406, 15.381], [-2.532, 7.029, 15.596], [-4.933, 6.212, 15.332], [-7.188, -2.519, 15.31], [-9.678, 4.516, 15.304], [-2.32, -0.863, 15.313], [-6.46, 0.498, 15.307], [-1.749, 2.098, 15.292], [-5.803, 3.341, 15.334], [-0.911, 4.895, 15.33], [-4.651, 7.643, 13.31], [-6.798, -1.033, 13.31], [-9.421, 5.99, 13.31], [-2.027, 0.62, 13.31], [-6.082, 1.859, 13.31], [-1.312, 3.512, 13.31], [-5.366, 4.751, 13.31], [-10.137, 3.098, 13.31], [-2.981, 5.577, 13.293], [-7.036, 6.816, 13.293], [-7.752, 3.925, 13.293], [-2.266, 8.469, 13.293], [-4.412, -0.207, 13.293], [-9.183, -1.859, 13.293], [-3.697, 2.685, 13.293], [-8.467, 1.033, 13.293], [-2.624, 7.023, 11.184], [-6.678, 8.262, 11.184], [-7.394, 5.37, 11.184], [-11.449, 6.61, 11.184], [-4.055, 1.239, 11.184], [-8.825, -0.413, 11.184], [-3.339, 4.131, 11.184], [-8.109, 2.479, 11.184], [-10.494, 1.652, 11.199], [-5.009, 6.197, 11.199], [-5.724, 3.305, 11.199], [-9.779, 4.544, 11.199], [-4.293, 9.088, 11.199], [-9.063, 7.436, 11.199], [-1.67, 2.066, 11.199], [-6.44, 0.413, 11.199], [-10.137, 3.098, 9.101], [-4.651, 7.643, 9.101], [-5.366, 4.751, 9.101], [-9.421, 5.99, 9.101], [-2.027, 0.62, 9.101], [-6.798, -1.033, 9.101], [-1.312, 3.512, 9.101], [-6.082, 1.859, 9.101], [-8.467, 1.033, 9.077], [-2.981, 5.577, 9.077], [-3.697, 2.685, 9.077], [-7.752, 3.925, 9.077], [-2.266, 8.469, 9.077], [-7.036, 6.816, 9.077], [-9.183, -1.859, 9.077], [-4.412, -0.207, 9.077], [-8.109, 2.479, 7.0], [-2.624, 7.023, 7.0], [-3.339, 4.131, 7.0], [-7.394, 5.37, 7.0], [0.0, 0.0, 7.0], [-4.77, -1.652, 7.0], [-8.825, -0.413, 7.0], [-4.055, 1.239, 7.0], [-6.44, 0.413, 7.024], [-0.954, 4.957, 7.024], [-1.67, 2.066, 7.024], [-5.724, 3.305, 7.024], [-9.779, 4.544, 7.024], [-5.009, 6.197, 7.024], [-7.155, -2.479, 7.024], [-2.385, -0.826, 7.024]]}, "structure_after_dft": {"cell_A": [[-1.908, 9.915, 0.0], [-9.54, -3.305, 0.0], [0.0, 0.0, 28.875]], "symbols": ["Sn", "Se", "Se", "Sn", "Se", "Se", "Sn", "Se", "Se", "Sn", "Se", "Se", "Sn", "Se", "Se", "Sn", "Se", "Se", "Sn", "Se", "Se", "Sn", "Se", "Se", "Ru", "Ru", "Ru", "Ru", "Ru", "Ru", "Ru", "Ru", "Al", "Al", "Al", "Al", "Al", "Al", "Al", "Al", "Ru", "Ru", "Ru", "Ru", "Ru", "Ru", "Ru", "Ru", "Al", "Al", "Al", "Al", "Al", "Al", "Al", "Al", "Ru", "Ru", "Ru", "Ru", "Ru", "Ru", "Ru", "Ru", "Al", "Al", "Al", "Al", "Al", "Al", "Al", "Al", "Ru", "Ru", "Ru", "Ru", "Ru", "Ru", "Ru", "Ru", "Al", "Al", "Al", "Al", "Al", "Al", "Al", "Al", "Ru", "Ru", "Ru", "Ru", "Ru", "Ru", "Ru", "Ru", "Al", "Al", "Al", "Al", "Al", "Al", "Al", "Al"], "positions_A": [[-12.549, 4.665, 20.033], [-12.229, 6.8, 21.657], [-10.972, 5.124, 17.317], [-14.041, 7.867, 19.935], [-14.061, 10.252, 21.123], [-11.949, 8.387, 17.286], [-8.36, 4.855, 19.816], [-8.423, 6.779, 21.96], [-6.398, 6.391, 17.281], [-10.186, 7.557, 20.076], [-10.278, 10.084, 21.018], [-8.758, 8.944, 17.172], [-12.118, 11.232, 19.418], [-12.245, 13.386, 21.024], [-10.166, 12.528, 17.793], [-4.737, 4.764, 19.922], [-4.633, 6.719, 21.795], [-2.721, 5.525, 17.423], [-6.605, 7.868, 20.361], [-6.47, 10.259, 21.537], [-5.481, 9.58, 17.313], [-8.248, 11.201, 19.632], [-8.491, 13.312, 21.297], [-6.232, 12.713, 17.383], [-4.823, -1.629, 15.598], [-8.784, -0.448, 15.445], [0.004, 0.015, 15.529], [-4.088, 1.258, 15.527], [-8.114, 2.495, 15.49], [-3.34, 4.163, 15.559], [-7.366, 5.398, 15.366], [-2.54, 7.038, 15.577], [-4.929, 6.215, 15.292], [-7.175, -2.532, 15.273], [-9.671, 4.511, 15.285], [-2.338, -0.863, 15.287], [-6.462, 0.509, 15.279], [-1.733, 2.098, 15.272], [-5.773, 3.334, 15.352], [-0.891, 4.898, 15.315], [-4.651, 7.643, 13.298], [-6.798, -1.033, 13.298], [-9.421, 5.99, 13.298], [-2.027, 0.62, 13.298], [-6.082, 1.859, 13.298], [-1.312, 3.512, 13.298], [-5.366, 4.751, 13.298], [-10.137, 3.098, 13.298], [-2.981, 5.577, 13.298], [-7.036, 6.816, 13.298], [-7.752, 3.925, 13.298], [-2.266, 8.469, 13.298], [-4.412, -0.207, 13.298], [-9.183, -1.859, 13.298], [-3.697, 2.685, 13.298], [-8.467, 1.033, 13.298], [-2.624, 7.023, 11.201], [-6.678, 8.262, 11.201], [-7.394, 5.37, 11.201], [-11.449, 6.61, 11.201], [-4.055, 1.239, 11.201], [-8.825, -0.413, 11.201], [-3.339, 4.131, 11.201], [-8.109, 2.479, 11.201], [-10.494, 1.652, 11.194], [-5.009, 6.197, 11.194], [-5.724, 3.305, 11.194], [-9.779, 4.544, 11.194], [-4.293, 9.088, 11.194], [-9.063, 7.436, 11.194], [-1.67, 2.066, 11.194], [-6.44, 0.413, 11.194], [-10.137, 3.098, 9.112], [-4.651, 7.643, 9.112], [-5.366, 4.751, 9.112], [-9.421, 5.99, 9.112], [-2.027, 0.62, 9.112], [-6.798, -1.033, 9.112], [-1.312, 3.512, 9.112], [-6.082, 1.859, 9.112], [-8.467, 1.033, 9.111], [-2.981, 5.577, 9.111], [-3.697, 2.685, 9.111], [-7.752, 3.925, 9.111], [-2.266, 8.469, 9.111], [-7.036, 6.816, 9.111], [-9.183, -1.859, 9.111], [-4.412, -0.207, 9.111], [-8.109, 2.479, 7.018], [-2.624, 7.023, 7.018], [-3.339, 4.131, 7.018], [-7.394, 5.37, 7.018], [0.0, 0.0, 7.018], [-4.77, -1.652, 7.018], [-8.825, -0.413, 7.018], [-4.055, 1.239, 7.018], [-6.44, 0.413, 7.035], [-0.954, 4.957, 7.035], [-1.67, 2.066, 7.035], [-5.724, 3.305, 7.035], [-9.779, 4.544, 7.035], [-5.009, 6.197, 7.035], [-7.155, -2.479, 7.035], [-2.385, -0.826, 7.035]]}}, {"contact_thickness": "6 planes", "contact_strains": [0.0311, -0.0236], "area_A2": 100.9, "weight": 0.5, "values": {"electron_barrier_eV": 0.363, "hole_barrier_eV": 1.072, "work_function_of_slab_underside_eV": 4.836, "vacuum_level_change_on_adding_sheet_eV": 0.618, "rigid_work_of_separation_J_per_m2": 4.311, "spacing_between_outer_planes_A": 1.967}, "largest_force_eV_per_A": 0.033, "structure_from_learned_potential": {"cell_A": [[-1.908, 9.915, 0.0], [-9.54, -3.305, 0.0], [0.0, 0.0, 30.976]], "symbols": ["Sn", "Se", "Se", "Sn", "Se", "Se", "Sn", "Se", "Se", "Sn", "Se", "Se", "Sn", "Se", "Se", "Sn", "Se", "Se", "Sn", "Se", "Se", "Sn", "Se", "Se", "Ru", "Ru", "Ru", "Ru", "Ru", "Ru", "Ru", "Ru", "Al", "Al", "Al", "Al", "Al", "Al", "Al", "Al", "Ru", "Ru", "Ru", "Ru", "Ru", "Ru", "Ru", "Ru", "Al", "Al", "Al", "Al", "Al", "Al", "Al", "Al", "Ru", "Ru", "Ru", "Ru", "Ru", "Ru", "Ru", "Ru", "Al", "Al", "Al", "Al", "Al", "Al", "Al", "Al", "Ru", "Ru", "Ru", "Ru", "Ru", "Ru", "Ru", "Ru", "Al", "Al", "Al", "Al", "Al", "Al", "Al", "Al", "Ru", "Ru", "Ru", "Ru", "Ru", "Ru", "Ru", "Ru", "Al", "Al", "Al", "Al", "Al", "Al", "Al", "Al", "Ru", "Ru", "Ru", "Ru", "Ru", "Ru", "Ru", "Ru", "Al", "Al", "Al", "Al", "Al", "Al", "Al", "Al"], "positions_A": [[-12.543, 4.658, 22.092], [-12.286, 6.857, 23.621], [-10.934, 5.123, 19.419], [-14.184, 7.932, 22.002], [-14.052, 10.28, 23.288], [-11.968, 8.38, 19.423], [-8.385, 4.869, 21.967], [-8.503, 6.844, 23.976], [-6.417, 6.373, 19.415], [-10.252, 7.665, 22.052], [-10.328, 10.107, 23.185], [-8.768, 8.959, 19.327], [-12.146, 11.295, 21.601], [-12.268, 13.426, 23.202], [-10.197, 12.532, 19.887], [-4.713, 4.804, 22.067], [-4.651, 6.792, 23.912], [-2.719, 5.508, 19.529], [-6.603, 7.967, 22.476], [-6.517, 10.324, 23.737], [-5.462, 9.567, 19.423], [-8.31, 11.26, 21.839], [-8.511, 13.396, 23.467], [-6.368, 12.749, 19.439], [-4.83, -1.643, 17.755], [-8.793, -0.45, 17.599], [-0.005, 0.032, 17.654], [-4.075, 1.242, 17.643], [-8.14, 2.477, 17.602], [-3.347, 4.152, 17.673], [-7.388, 5.406, 17.489], [-2.533, 7.029, 17.7], [-4.934, 6.211, 17.434], [-7.188, -2.519, 17.41], [-9.678, 4.516, 17.404], [-2.32, -0.862, 17.415], [-6.459, 0.498, 17.409], [-1.747, 2.097, 17.395], [-5.803, 3.341, 17.436], [-0.91, 4.894, 17.431], [-4.651, 7.643, 15.412], [-6.798, -1.033, 15.412], [-9.421, 5.99, 15.412], [-2.027, 0.62, 15.412], [-6.082, 1.859, 15.412], [-1.312, 3.512, 15.412], [-5.366, 4.751, 15.412], [-10.137, 3.098, 15.412], [-2.981, 5.577, 15.402], [-7.036, 6.816, 15.402], [-7.752, 3.925, 15.402], [-2.266, 8.469, 15.402], [-4.412, -0.207, 15.402], [-9.183, -1.859, 15.402], [-3.697, 2.685, 15.402], [-8.467, 1.033, 15.402], [-2.624, 7.023, 13.302], [-6.678, 8.262, 13.302], [-7.394, 5.37, 13.302], [-11.449, 6.61, 13.302], [-4.055, 1.239, 13.302], [-8.825, -0.413, 13.302], [-3.339, 4.131, 13.302], [-8.109, 2.479, 13.302], [-10.494, 1.652, 13.293], [-5.009, 6.197, 13.293], [-5.724, 3.305, 13.293], [-9.779, 4.544, 13.293], [-4.293, 9.088, 13.293], [-9.063, 7.436, 13.293], [-1.67, 2.066, 13.293], [-6.44, 0.413, 13.293], [-10.137, 3.098, 11.18], [-4.651, 7.643, 11.18], [-5.366, 4.751, 11.18], [-9.421, 5.99, 11.18], [-2.027, 0.62, 11.18], [-6.798, -1.033, 11.18], [-1.312, 3.512, 11.18], [-6.082, 1.859, 11.18], [-8.467, 1.033, 11.205], [-2.981, 5.577, 11.205], [-3.697, 2.685, 11.205], [-7.752, 3.925, 11.205], [-2.266, 8.469, 11.205], [-7.036, 6.816, 11.205], [-9.183, -1.859, 11.205], [-4.412, -0.207, 11.205], [-8.109, 2.479, 9.105], [-2.624, 7.023, 9.105], [-3.339, 4.131, 9.105], [-7.394, 5.37, 9.105], [0.0, 0.0, 9.105], [-4.77, -1.652, 9.105], [-8.825, -0.413, 9.105], [-4.055, 1.239, 9.105], [-6.44, 0.413, 9.072], [-0.954, 4.957, 9.072], [-1.67, 2.066, 9.072], [-5.724, 3.305, 9.072], [-9.779, 4.544, 9.072], [-5.009, 6.197, 9.072], [-7.155, -2.479, 9.072], [-2.385, -0.826, 9.072], [-6.082, 1.859, 7.0], [-10.137, 3.098, 7.0], [-1.312, 3.512, 7.0], [-5.366, 4.751, 7.0], [-9.421, 5.99, 7.0], [-4.651, 7.643, 7.0], [-6.798, -1.033, 7.0], [-2.027, 0.62, 7.0], [-4.412, -0.207, 7.026], [-8.467, 1.033, 7.026], [-9.183, -1.859, 7.026], [-3.697, 2.685, 7.026], [-7.752, 3.925, 7.026], [-2.981, 5.577, 7.026], [-7.036, 6.816, 7.026], [-2.266, 8.469, 7.026]]}, "structure_after_dft": {"cell_A": [[-1.908, 9.915, 0.0], [-9.54, -3.305, 0.0], [0.0, 0.0, 30.976]], "symbols": ["Sn", "Se", "Se", "Sn", "Se", "Se", "Sn", "Se", "Se", "Sn", "Se", "Se", "Sn", "Se", "Se", "Sn", "Se", "Se", "Sn", "Se", "Se", "Sn", "Se", "Se", "Ru", "Ru", "Ru", "Ru", "Ru", "Ru", "Ru", "Ru", "Al", "Al", "Al", "Al", "Al", "Al", "Al", "Al", "Ru", "Ru", "Ru", "Ru", "Ru", "Ru", "Ru", "Ru", "Al", "Al", "Al", "Al", "Al", "Al", "Al", "Al", "Ru", "Ru", "Ru", "Ru", "Ru", "Ru", "Ru", "Ru", "Al", "Al", "Al", "Al", "Al", "Al", "Al", "Al", "Ru", "Ru", "Ru", "Ru", "Ru", "Ru", "Ru", "Ru", "Al", "Al", "Al", "Al", "Al", "Al", "Al", "Al", "Ru", "Ru", "Ru", "Ru", "Ru", "Ru", "Ru", "Ru", "Al", "Al", "Al", "Al", "Al", "Al", "Al", "Al", "Ru", "Ru", "Ru", "Ru", "Ru", "Ru", "Ru", "Ru", "Al", "Al", "Al", "Al", "Al", "Al", "Al", "Al"], "positions_A": [[-12.524, 4.661, 22.141], [-12.208, 6.789, 23.779], [-10.944, 5.124, 19.413], [-14.022, 7.844, 22.048], [-14.029, 10.245, 23.204], [-11.974, 8.407, 19.402], [-8.336, 4.849, 21.91], [-8.405, 6.772, 24.06], [-6.379, 6.393, 19.383], [-10.176, 7.542, 22.182], [-10.249, 10.07, 23.123], [-8.757, 8.931, 19.276], [-12.072, 11.213, 21.507], [-12.215, 13.37, 23.115], [-10.131, 12.519, 19.89], [-4.705, 4.764, 22.009], [-4.609, 6.706, 23.897], [-2.675, 5.508, 19.524], [-6.582, 7.864, 22.469], [-6.46, 10.255, 23.652], [-5.467, 9.579, 19.407], [-8.223, 11.188, 21.735], [-8.458, 13.311, 23.384], [-6.254, 12.719, 19.486], [-4.826, -1.624, 17.698], [-8.787, -0.45, 17.555], [-0.002, 0.022, 17.633], [-4.093, 1.263, 17.624], [-8.111, 2.493, 17.581], [-3.341, 4.16, 17.665], [-7.361, 5.403, 17.473], [-2.54, 7.041, 17.685], [-4.928, 6.217, 17.393], [-7.179, -2.53, 17.375], [-9.666, 4.511, 17.384], [-2.34, -0.859, 17.386], [-6.467, 0.505, 17.385], [-1.733, 2.098, 17.375], [-5.776, 3.337, 17.457], [-0.886, 4.892, 17.419], [-4.651, 7.643, 15.402], [-6.798, -1.033, 15.402], [-9.421, 5.99, 15.402], [-2.027, 0.62, 15.402], [-6.082, 1.859, 15.402], [-1.312, 3.512, 15.402], [-5.366, 4.751, 15.402], [-10.137, 3.098, 15.402], [-2.981, 5.577, 15.402], [-7.036, 6.816, 15.402], [-7.752, 3.925, 15.402], [-2.266, 8.469, 15.402], [-4.412, -0.207, 15.402], [-9.183, -1.859, 15.402], [-3.697, 2.685, 15.402], [-8.467, 1.033, 15.402], [-2.624, 7.023, 13.305], [-6.678, 8.262, 13.305], [-7.394, 5.37, 13.305], [-11.449, 6.61, 13.305], [-4.055, 1.239, 13.305], [-8.825, -0.413, 13.305], [-3.339, 4.131, 13.305], [-8.109, 2.479, 13.305], [-10.494, 1.652, 13.298], [-5.009, 6.197, 13.298], [-5.724, 3.305, 13.298], [-9.779, 4.544, 13.298], [-4.293, 9.088, 13.298], [-9.063, 7.436, 13.298], [-1.67, 2.066, 13.298], [-6.44, 0.413, 13.298], [-10.137, 3.098, 11.197], [-4.651, 7.643, 11.197], [-5.366, 4.751, 11.197], [-9.421, 5.99, 11.197], [-2.027, 0.62, 11.197], [-6.798, -1.033, 11.197], [-1.312, 3.512, 11.197], [-6.082, 1.859, 11.197], [-8.467, 1.033, 11.208], [-2.981, 5.577, 11.208], [-3.697, 2.685, 11.208], [-7.752, 3.925, 11.208], [-2.266, 8.469, 11.208], [-7.036, 6.816, 11.208], [-9.183, -1.859, 11.208], [-4.412, -0.207, 11.208], [-8.109, 2.479, 9.12], [-2.624, 7.023, 9.12], [-3.339, 4.131, 9.12], [-7.394, 5.37, 9.12], [0.0, 0.0, 9.12], [-4.77, -1.652, 9.12], [-8.825, -0.413, 9.12], [-4.055, 1.239, 9.12], [-6.44, 0.413, 9.106], [-0.954, 4.957, 9.106], [-1.67, 2.066, 9.106], [-5.724, 3.305, 9.106], [-9.779, 4.544, 9.106], [-5.009, 6.197, 9.106], [-7.155, -2.479, 9.106], [-2.385, -0.826, 9.106], [-6.082, 1.859, 7.021], [-10.137, 3.098, 7.021], [-1.312, 3.512, 7.021], [-5.366, 4.751, 7.021], [-9.421, 5.99, 7.021], [-4.651, 7.643, 7.021], [-6.798, -1.033, 7.021], [-2.027, 0.62, 7.021], [-4.412, -0.207, 7.038], [-8.467, 1.033, 7.038], [-9.183, -1.859, 7.038], [-3.697, 2.685, 7.038], [-7.752, 3.925, 7.038], [-2.981, 5.577, 7.038], [-7.036, 6.816, 7.038], [-2.266, 8.469, 7.038]]}}], "notes_on_the_results": {"notes": ["in the first cell, the atoms of the sheet's lowest plane lie from 1.77 to 2.39 Å over the contact's top plane, and the barriers are means over places that differ by up to 0.32 eV", "in the second cell, the atoms of the sheet's lowest plane lie from 1.77 to 2.38 Å over the contact's top plane, and the barriers are means over places that differ by up to 0.33 eV", "a bond in the sheet has changed by over 10%, so the barriers only say where the free sheet's edges would lie"]}, "run_times": ["starting structure from the learned potential PET-MAD, 2 runs (104 to 120 atoms): 80 to 142 s each on 16 vCPUs (AMD EPYC).", "r²SCAN+rVV10 relaxation in our DFT code, 2 runs (104 to 120 atoms): 203 to 291 s each on 60 vCPUs (AMD EPYC, Intel Xeon).", "r²SCAN+rVV10 single point in our DFT code, 2 runs (104 to 120 atoms): 210 to 277 s each on 60 vCPUs (Intel Xeon).", "r²SCAN+rVV10 single points on the whole and its two parts in our DFT code, 2 runs (104 to 120 atoms): 183 to 212 s each on 60 vCPUs (AMD EPYC, Intel Xeon)."]}